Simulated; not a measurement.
{"material": "amorphous SiO₂/largely crystalline HfO₂ with an oxide layer of 75% Sc and 25% Mg", "family": "dipole layers between amorphous silica and largely crystalline hafnia", "design": {"dopant": "Mg", "codopant": "Sc", "share": 75}, "added_cations_1e14_per_cm2": {"Mg": 1.81, "Sc": 5.44}, "method": "Learned potentials made this structure. NEP89 quenched the two films, and PET-MAD relaxed them, and then, with every mass set to 25 u, melted the middle of the stack at 5000 K, held it at 3200 K for 4.5 ps, cooled it to 1400 K in 9 ps and then to 100 K, and relaxed it. r²SCAN at 500 eV (PAW, Γ point, dipole correction) then relaxed it for up to 12 steps, towards 0.12 eV/Å. Atoms tagged 0 stayed where the potentials put them, and those tagged 2 moved as one body. The undoped stacks' and crystalline oxides' values were calculated beforehand in the DFT code, with the same PAW files. A threshold shift is the vacuum step of a blank, which is the same stack with a layer of HfO₂, less this stack's.", "check_against_measurements": "This method missed its check: for six elements, differences between mean shifts were 0.32 V off, where 0.25 was allowed and predicting no change gives 0.44. That supports a large change's direction, and not its size. The other quantities are unchecked. Measured with Sc alone, in other stacks: −0.05 V for a whole film of its oxide, with fixed charge taken out (Adachi et al., ECS Transactions 11(4), 157, 2007).", "limits": "There is no silicon channel, gate metal or fixed charge, and the layer was put at the interface by hand. The potentials have no explicit long-range electrostatics. PET-MAD's energies favour large dipoles more than r²SCAN's do, so it probably exaggerates differences between layers. The slab's free faces can set its gap. The melt's height is fixed by an assumed volume for each oxide, which the added thickness mostly repeats.", "note": "This is one small glass. Its step scatters from glass to glass by 0.6 to 1.2 V, depending on the layer, so only the mean of many is a prediction. A state's shares are as the DFT code divides it among the atoms, and another division would give other shares.", "zero_of_the_shifts": "The blank only adds HfO₂ to HfO₂, which should shift nothing, yet its vacuum step lies 0.26 ± 0.05 V from that of the stack with no layer, for an unknown cause. So the zero of these shifts is unsure by about that much, and those from the blank were mostly more negative than the measured ones. This layer's mean shift is negative from the blank and positive from the stack with no layer, so the calculation doesn't show which way it moves a threshold.", "threshold_shift_of_all_cells_V": {"mean": -0.183, "standard_error": 0.07, "cells": 128, "mean_from_the_stack_with_no_layer": 0.082}, "r2SCAN": {"vacuum_step_hafnia_less_silica_eV": -1.933, "slab_gap_eV": 4.338, "highest_filled_state_shares": {"Si": 0.02, "O": 0.94, "Hf": 0.01, "Sc": 0.03, "Mg": 0.0}, "lowest_empty_state_shares": {"Si": 0.0, "O": 0.4, "Hf": 0.59, "Sc": 0.01, "Mg": 0.0}, "threshold_shift_V": 0.328, "largest_force_left_eV_per_angstrom": 0.105, "dopants": {"Mg": {"effective_coordination_number": 4.47, "oxygen_bond_angstrom": 2.046, "share_of_its_oxygens_on_Si": 0.62, "share_of_its_oxygens_on_Hf": 0.5}, "Sc": {"effective_coordination_number": 4.83, "oxygen_bond_angstrom": 2.068, "share_of_its_oxygens_on_Si": 0.48, "share_of_its_oxygens_on_Hf": 0.61}}, "Si_O_Si_bridges": 41, "oxygens_on_one_Si": 14, "O_O_bonds": 0}, "structure_from_the_learned_potentials": {"cell_angstrom": [10.5, 10.5, 29.0], "elements": "Si Si O O Si O O Si O Si Si Si O O O O Si Si O O O O Si O O O O O Si O Si O O O O O Si O Si O Si O O O O O O O O O Si O Si Si Si Si O Si O O O O O Si Si O O O O O O Si O Hf O Hf O O O O O O O O O Hf O Hf Hf O O O O O O Hf Hf O Hf Hf O O O O O O Hf Hf O Hf Hf Hf O O Hf O Hf O O Hf O Hf O O Hf Hf O Hf O O O O O O Hf O O O O Hf O Hf O O Sc O O Mg O O O Mg Sc Sc O Sc O O O O O Sc Sc", "tags": "0110000100011010001011010101101001010110101110000001011100011110110101012221211111212112122112121111211222211121222122222222121122211122112211111111111111111111111", "positions_angstrom": [[4.136, 7.156, 6.624], [6.852, 7.421, 13.486], [6.648, 2.996, 13.636], [8.192, 3.64, 8.942], [0.783, 10.255, 6.276], [3.46, 0.611, 9.308], [5.888, 6.121, 8.842], [3.962, 6.851, 13.665], [10.328, 5.417, 8.22], [1.398, 2.364, 6.769], [1.23, 7.497, 6.195], [2.803, 6.517, 11.034], [7.623, 7.236, 12.056], [1.045, 3.868, 6.345], [2.843, 2.577, 10.643], [9.166, 0.664, 9.141], [3.33, 0.616, 7.7], [4.938, 7.411, 9.239], [1.181, 7.416, 16.11], [4.761, 0.127, 7.161], [5.907, 0.874, 12.486], [10.139, 4.272, 16.698], [5.347, 4.935, 7.82], [2.911, 0.069, 11.902], [4.253, 4.158, 8.729], [2.68, 6.945, 12.623], [7.31, 9.97, 7.376], [1.47, 6.647, 10.13], [9.015, 6.648, 11.37], [4.71, 5.647, 6.504], [8.666, 3.578, 10.486], [0.608, 2.029, 8.15], [0.932, 1.259, 5.64], [1.011, 0.658, 10.343], [3.703, 7.352, 8.182], [3.308, 4.999, 11.019], [5.804, 9.42, 7.445], [5.277, 3.235, 11.193], [0.13, 1.061, 14.865], [8.168, 1.87, 6.995], [10.45, 1.559, 9.547], [9.794, 10.191, 6.872], [7.031, 6.163, 14.528], [7.073, 8.875, 14.242], [1.843, 4.295, 15.204], [0.265, 6.257, 5.751], [1.03, 7.616, 7.824], [5.348, 8.243, 6.377], [2.071, 10.156, 7.294], [5.714, 8.797, 8.948], [7.937, 3.423, 7.368], [7.722, 2.561, 11.31], [8.584, 0.428, 7.619], [2.573, 0.981, 10.596], [3.974, 3.715, 10.338], [0.28, 4.098, 15.206], [6.418, 3.913, 7.192], [10.377, 4.962, 6.658], [2.784, 7.264, 5.767], [4.126, 7.395, 10.619], [9.917, 5.276, 14.491], [8.763, 5.043, 11.149], [0.978, 0.398, 16.087], [0.256, 6.779, 8.989], [2.247, 10.314, 13.369], [5.258, 7.671, 13.111], [2.973, 2.084, 7.071], [9.449, 7.233, 9.862], [0.846, 8.879, 5.424], [9.102, 0.473, 14.965], [8.918, 4.305, 6.413], [6.343, 2.407, 12.153], [3.629, 0.432, 23.512], [10.249, 7.429, 22.048], [6.115, 2.18, 21.748], [8.447, 5.796, 19.431], [6.113, 5.679, 21.755], [7.384, 7.484, 19.726], [6.466, 0.54, 15.863], [4.476, 5.893, 17.85], [4.718, 4.025, 16.172], [2.241, 0.433, 19.669], [0.864, 9.178, 21.756], [7.382, 3.868, 16.145], [0.862, 5.68, 21.761], [0.723, 7.45, 18.094], [9.983, 4.015, 19.86], [2.336, 2.18, 23.14], [5.896, 0.27, 17.876], [8.878, 3.928, 23.517], [8.838, 2.185, 21.552], [3.539, 10.294, 14.413], [9.96, 0.346, 19.927], [3.591, 2.187, 21.556], [7.488, 0.59, 19.12], [10.249, 3.929, 22.045], [3.511, 2.17, 19.419], [4.273, 5.329, 14.014], [0.822, 3.747, 18.324], [8.65, 2.207, 19.494], [6.114, 9.178, 21.753], [10.191, 2.643, 14.769], [7.52, 3.831, 19.147], [3.59, 9.177, 21.559], [3.627, 3.929, 23.514], [8.836, 5.678, 21.56], [2.335, 5.678, 23.145], [3.346, 9.181, 19.462], [4.61, 9.184, 17.794], [8.605, 9.161, 19.394], [2.335, 9.178, 23.143], [0.792, 0.443, 18.203], [8.878, 0.432, 23.507], [8.876, 7.429, 23.518], [7.584, 9.178, 23.141], [9.95, 7.491, 19.907], [10.252, 0.43, 22.04], [6.436, 3.928, 23.566], [3.586, 5.678, 21.558], [7.586, 2.18, 23.137], [3.626, 7.428, 23.513], [5.002, 0.43, 22.042], [6.439, 0.431, 23.566], [1.186, 3.928, 23.572], [3.263, 5.674, 19.483], [7.584, 5.678, 23.143], [7.05, 5.908, 17.691], [5.822, 4.147, 17.799], [1.189, 0.43, 23.566], [1.186, 7.431, 23.576], [6.436, 7.43, 23.569], [9.503, 6.297, 17.814], [4.768, 0.342, 19.848], [2.055, 2.19, 17.92], [4.998, 3.929, 22.041], [8.838, 9.175, 21.558], [4.778, 4.027, 19.756], [4.679, 7.473, 19.931], [0.864, 2.181, 21.753], [4.999, 7.427, 22.042], [5.096, 2.126, 18.016], [8.515, 5.648, 16.071], [9.896, 9.252, 17.835], [2.164, 7.436, 19.595], [2.418, 8.969, 15.81], [1.798, 5.536, 17.925], [10.169, 7.047, 12.384], [5.906, 4.449, 14.634], [1.979, 9.206, 17.835], [2.275, 3.868, 19.798], [1.094, 0.947, 13.554], [7.766, 2.15, 15.12], [3.318, 5.372, 15.969], [8.284, 9.335, 15.88], [1.465, 8.983, 13.918], [5.877, 7.491, 18.301], [3.61, 7.427, 15.162], [9.094, 7.609, 15.4], [9.965, 2.055, 18.028], [10.113, 2.843, 10.458], [7.232, 9.028, 17.657], [5.581, 10.318, 14.066], [0.232, 7.268, 14.211]]}, "structure_after_r2SCAN": {"cell_angstrom": [10.5, 10.5, 29.0], "elements": "Si Si O O Si O O Si O Si Si Si O O O O Si Si O O O O Si O O O O O Si O Si O O O O O Si O Si O Si O O O O O O O O O Si O Si Si Si Si O Si O O O O O Si Si O O O O O O Si O Hf O Hf O O O O O O O O O Hf O Hf Hf O O O O O O Hf Hf O Hf Hf O O O O O O Hf Hf O Hf Hf Hf O O Hf O Hf O O Hf O Hf O O Hf Hf O Hf O O O O O O Hf O O O O Hf O Hf O O Sc O O Mg O O O Mg Sc Sc O Sc O O O O O Sc Sc", "tags": "0110000100011010001011010101101001010110101110000001011100011110110101012221211111212112122112121111211222211121222122222222121122211122112211111111111111111111111", "positions_angstrom": [[4.136, 7.156, 6.624], [6.847, 7.692, 13.306], [6.588, 3.163, 13.55], [8.192, 3.64, 8.942], [0.783, 10.255, 6.276], [3.46, 0.611, 9.308], [5.888, 6.121, 8.842], [3.975, 7.126, 13.538], [10.328, 5.417, 8.22], [1.398, 2.364, 6.769], [1.23, 7.497, 6.195], [2.772, 6.574, 11.021], [7.546, 7.396, 11.857], [1.045, 3.868, 6.345], [2.822, 2.648, 10.588], [9.166, 0.664, 9.141], [3.33, 0.616, 7.7], [4.938, 7.411, 9.239], [1.21, 7.76, 15.926], [4.761, 0.127, 7.161], [5.932, 1.016, 12.325], [10.168, 4.634, 16.496], [5.347, 4.935, 7.82], [3.015, 0.203, 11.841], [4.253, 4.158, 8.729], [2.623, 7.119, 12.575], [7.31, 9.97, 7.376], [1.425, 6.664, 10.146], [8.972, 6.811, 11.248], [4.71, 5.647, 6.504], [8.719, 3.686, 10.462], [0.608, 2.029, 8.15], [0.932, 1.259, 5.64], [1.009, 0.698, 10.355], [3.703, 7.352, 8.182], [3.258, 5.053, 11.028], [5.804, 9.42, 7.445], [5.279, 3.37, 11.133], [0.186, 1.392, 14.662], [8.168, 1.87, 6.995], [10.438, 1.584, 9.546], [9.794, 10.191, 6.872], [7.05, 6.448, 14.35], [7.125, 9.146, 14.041], [1.887, 4.548, 15.094], [0.265, 6.257, 5.751], [1.03, 7.616, 7.824], [5.348, 8.243, 6.377], [2.071, 10.156, 7.294], [5.714, 8.797, 8.948], [7.937, 3.423, 7.368], [7.766, 2.716, 11.319], [8.584, 0.428, 7.619], [2.569, 1.061, 10.546], [3.942, 3.79, 10.32], [0.32, 4.414, 15.014], [6.418, 3.913, 7.192], [10.377, 4.962, 6.658], [2.784, 7.264, 5.767], [4.119, 7.41, 10.61], [9.994, 5.592, 14.275], [8.823, 5.176, 11.09], [1.034, 0.769, 15.897], [0.256, 6.779, 8.989], [2.311, 10.612, 13.282], [5.243, 7.986, 12.984], [2.973, 2.084, 7.071], [9.414, 7.323, 9.734], [0.846, 8.879, 5.424], [9.181, 0.76, 14.728], [8.918, 4.305, 6.413], [6.348, 2.559, 12.069], [3.721, 0.829, 23.268], [10.341, 7.827, 21.805], [6.207, 2.577, 21.505], [8.521, 6.172, 19.205], [6.205, 6.076, 21.512], [7.466, 7.86, 19.5], [6.562, 0.846, 15.667], [4.559, 6.256, 17.623], [4.754, 4.318, 16.012], [2.338, 0.817, 19.443], [0.956, 9.575, 21.513], [7.434, 4.19, 15.951], [0.954, 6.078, 21.518], [0.787, 7.81, 17.895], [10.082, 4.396, 19.621], [2.428, 2.578, 22.897], [5.976, 0.626, 17.661], [8.97, 4.326, 23.274], [8.93, 2.582, 21.309], [3.577, 10.6, 14.351], [10.051, 0.732, 19.689], [3.683, 2.584, 21.313], [7.588, 0.979, 18.868], [10.341, 4.327, 21.802], [3.598, 2.542, 19.179], [4.328, 5.614, 13.866], [0.914, 4.118, 18.083], [8.745, 2.594, 19.258], [6.206, 9.576, 21.51], [10.206, 2.962, 14.592], [7.61, 4.208, 18.934], [3.682, 9.575, 21.316], [3.719, 4.326, 23.271], [8.928, 6.076, 21.317], [2.427, 6.076, 22.902], [3.427, 9.553, 19.232], [4.67, 9.554, 17.546], [8.679, 9.545, 19.155], [2.427, 9.575, 22.9], [0.871, 0.822, 17.986], [8.97, 0.829, 23.264], [8.968, 7.827, 23.275], [7.676, 9.575, 22.898], [10.034, 7.889, 19.676], [10.344, 0.827, 21.796], [6.528, 4.326, 23.323], [3.678, 6.076, 21.315], [7.678, 2.578, 22.894], [3.718, 7.826, 23.27], [5.094, 0.827, 21.799], [6.531, 0.829, 23.323], [1.278, 4.325, 23.329], [3.348, 6.055, 19.252], [7.676, 6.075, 22.9], [7.13, 6.27, 17.472], [5.904, 4.51, 17.59], [1.281, 0.828, 23.323], [1.278, 7.829, 23.333], [6.528, 7.827, 23.326], [9.572, 6.67, 17.6], [4.864, 0.704, 19.613], [2.147, 2.562, 17.692], [5.09, 4.326, 21.798], [8.93, 9.573, 21.315], [4.872, 4.412, 19.536], [4.766, 7.859, 19.692], [0.956, 2.579, 21.51], [5.091, 7.825, 21.799], [5.201, 2.486, 17.816], [8.576, 5.989, 15.863], [9.949, 9.634, 17.589], [2.247, 7.802, 19.386], [2.486, 9.277, 15.666], [1.88, 5.912, 17.703], [10.086, 7.35, 12.239], [5.945, 4.712, 14.467], [2.027, 9.565, 17.652], [2.368, 4.243, 19.555], [1.195, 1.29, 13.385], [7.835, 2.451, 14.943], [3.365, 5.666, 15.816], [8.358, 9.648, 15.669], [1.502, 9.298, 13.79], [5.959, 7.859, 18.063], [3.648, 7.707, 15.029], [9.142, 7.916, 15.19], [10.05, 2.432, 17.79], [10.139, 2.9, 10.436], [7.299, 9.387, 17.451], [5.614, 10.566, 13.942], [0.297, 7.577, 14.006]]}, "run_times": ["melt and quench of 2 cells with the learned potential PET-MAD, 64 runs (163 atoms): 2,967 to 6,470 s each on 4 vCPUs (AMD EPYC, Intel Xeon).", "r²SCAN relaxation, 128 runs (163 atoms): 99 to 826 s each on 16 vCPUs (AMD EPYC, Intel Xeon).", "HSE06 single point, 4 runs (163 atoms): 669 to 952 s each on 16 vCPUs (Intel Xeon)."]}